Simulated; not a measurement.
{"formula": "AgAuBr4", "space_group": "C2/c", "property": "electric field gradients and quadrupole couplings", "method": {"name": "r²SCAN+rVV10", "program": "dft", "known_error": "These runs use's own PAW data, which differ from the ground state's."}, "notes": ["The gradients are for atoms at rest. Vzz is the tensor's principal value of largest size. A coupling is the size of eQVzz/h, for the isotope's tabulated quadrupole moment Q (Stone, IAEA, INDC(NDS)-0833, 2021). A site's number counts its element's sites in the structure's order.", "Spin–orbit coupling is left out, which can move the gradients at and beside Au. In our tests it moved some heavy elements' by next to nothing, and Bi's in Bi₂Se₃ by over half.", "The remaining notes are on the crystal's structure and ground state.", "r²SCAN+rVV10 puts Cu's and Ag's filled d levels too high, so such a compound's gap is typically 1 to 2 eV too narrow, and can close."], "caution": "Some of these results are doubtful; see the notes after them.", "structure": {"cell": {"a": 13.212, "b": 4.137, "c": 13.594, "beta": 117.31}, "sites": [["Ag", "4e", 0, 0.4809, 0.25], ["Au", "4a", 0, 0, 0], ["Br", "8f", 0.1216, 0.0108, 0.4072], ["Br", "8f", 0.142, 0.3278, 0.6522]], "relaxed_in": "r²SCAN+rVV10", "starting_structure": "a guess, made by putting other elements into another crystal's structure, and relaxing or resizing it with learned potentials"}, "values": {"sites": {"Ag": {"Vzz_1e21_V_per_m2": 2.89, "asymmetry": 0.1}, "Au": {"Vzz_1e21_V_per_m2": -0.59, "asymmetry": 0.84, "Vzz_axis": "at 51° to its shortest bond (to Br)", "isotope": "197Au", "quadrupole_coupling_size_MHz": 7.75, "highest_NQR_line_MHz": 4.31}, "Br1": {"Vzz_1e21_V_per_m2": 52.1, "asymmetry": 0.27, "isotope": "79Br", "quadrupole_coupling_size_MHz": 389, "highest_NQR_line_MHz": 197}, "Br2": {"Vzz_1e21_V_per_m2": 53.4, "asymmetry": 0.17, "isotope": "79Br", "quadrupole_coupling_size_MHz": 399, "highest_NQR_line_MHz": 200}}}, "ground_state": {"method": "r²SCAN+rVV10", "program": "dft", "energy_above_hull_meV_per_atom": 0, "magnetic_order": "none"}, "notes_on_the_results": {"notes": ["By Löwdin's projections in the DFT code, Au's d orbitals hold 9.38 electrons, and dxy + dx²−y² − (dxz + dyz)/2 − dz² is −0.19, with z along the axis of Vzz. These counts move charge from anions to cations, so they compare only between sites with like neighbours, and to about 0.03 electron. A positive imbalance makes Vzz more positive, but uneven p orbitals, which aren't counted, often outweigh it.", "The gradient at Au is less sure than the known error says. Those of linear gold(I) were 11 to 38% too small, and those of square-planar gold(III) up to 1.9 mm/s off, most of all where the measured one is near zero.", "Where the asymmetry is near 1, Vzz's sign and axis say little."]}, "run_times": {"this_property": ["r²SCAN+rVV10 single point with electric field gradients (12 atoms, 135 k-points): 51 s on 4 vCPUs (Intel Xeon).", "r²SCAN+rVV10 single point (12 atoms, 135 k-points): 17 s on 16 vCPUs (Intel Xeon).", "Together these used 7.9 vCPU-minutes."]}}